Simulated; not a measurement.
{"formula": "SrCuScTeSe2", "space_group": "Cmcm", "property": "large polarons", "method": {"name": "r²SCAN+rVV10, by Fröhlich's model and Feynman's solution of it, from the band masses, the Born charges and the vibrations at Γ, with the response to a field in r²SCAN", "program": "dft", "known_error": "In our tests on six simple semiconductors and halides, the electrons' coupling lay within 20% of the value that follows from measurements in five (listed by Devreese, arXiv:cond-mat/0004497) and was half of it in CuCl (whose measured phonon we took from memory), and holes, edges of d or f bands and compounds of Pb, Bi or Po weren't tested."}, "notes": ["Spin–orbit coupling is left out. Where an edge is made of the levels of Te or Se, other than s levels, it can change that carrier's mass severalfold, and the other values change with the mass.", "Masses are in electron masses, at the polar phonons' energy from each band edge, and α is the Fröhlich coupling. The model leaves out short-range forces, which can trap a carrier whatever its α.", "Here k is in the reciprocal vectors of the cell that is given.", "The remaining notes are on the crystal's structure and ground state.", "r²SCAN+rVV10 puts Cu's and Ag's filled d levels too high, so such a compound's gap is typically 0.6 to 1.1 eV too narrow, and can close.", "With spin–orbit coupling a gap in r²SCAN+rVV10 is usually too narrow, so it needn't be nearer the real one than the gap without."], "caution": "Some of these results are doubtful; see the notes after them.", "values": {"electron_frohlich_coupling": 1.66, "electron_polaron_binding_meV": 41, "electron_polaron_mass_m_e": 1.2, "hole_frohlich_coupling": 1.21, "hole_polaron_binding_meV": 30, "hole_polaron_mass_m_e": 0.52, "mean_longitudinal_polar_phonon_meV": 25}, "structure": {"cell": {"a": 4.031, "b": 13.808, "c": 10.634}, "sites": [["Sr", "4c", 0, 0.2247, 0.25], ["Cu", "4c", 0, 0.5288, 0.25], ["Sc", "4a", 0, 0, 0], ["Te", "4c", 0, 0.9123, 0.25], ["Se", "8f", 0, 0.3724, 0.5618]], "relaxed_in": "r²SCAN+rVV10", "starting_structure": "a calculated one from the Open Quantum Materials Database"}, "ground_state": {"method": "r²SCAN+rVV10", "program": "dft", "energy_above_hull_meV_per_atom": 51, "magnetic_order": "none"}, "notes_on_the_results": {"notes": ["ε∞ is 8.20 and ε₀ is 19.2, and 1/ε∞ − 1/ε₀, as a mean over directions, is 0.0694. The longitudinal polar modes that screen most lie between 16 and 32 meV.", "Electrons, at the zone-boundary point k = (0, 1, 0): the conductivity mass is 0.82, and α uses ⟨√m⟩² = 0.97. Summed over the polar modes, α is 1.66, and with a mean phonon of 24 meV the length √(ħ/2mω) is 12.7 Å. The polaron is bound by 41.3 meV, and its mass is 1.2. With the band's anisotropy, the coupling is taken to add to the polaron's mass as α = 1.99 would in a round band. By direction and band, the masses run from about 0.39 to 2.2 or more, so one mass stands for them only roughly.", "Holes, at Γ: the conductivity mass is 0.38, and α uses ⟨√m⟩² = 0.51. Summed over the polar modes, α is 1.21, and with a mean phonon of 24 meV the length √(ħ/2mω) is 17.5 Å. The polaron is bound by 29.8 meV, and its mass is 0.52. With the band's anisotropy, the coupling is taken to add to the polaron's mass as α = 1.70 would in a round band. By direction and band, the masses run from about 0.16 to 2.7 or more, so one mass stands for them only roughly.", "With so narrow a calculated gap, ε∞ and a light band's mass can be far off, and the polarons' values with them."]}, "run_times": {"this_property": ["r²SCAN+rVV10 finite-difference Γ-point phonons with their ground state (12 atoms, 144 k-points): 1.7 min on 16 vCPUs (AMD EPYC).", "r²SCAN DFPT permittivity and Born charges with their ground state (12 atoms, 144 k-points, further k-points of its own for the field's response): 83 s on 16 vCPUs (AMD EPYC).", "r²SCAN+rVV10 single point with band energies, 2 runs (12 atoms, 96 k-points, bands at 56 k-points): 7 to 8 s each on 16 vCPUs (AMD EPYC).", "Together these used 54 vCPU-minutes."]}}